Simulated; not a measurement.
{"material": "amorphous Zr₂Al₂O₇", "defect": "interstitial N", "method": "These results are calculated by density functional theory, in the hybrid HSE06 unless a key names another functional. The film is modelled by 6 periodic cells, with no surface, which were chosen from 8 for a low energy and a wide gap. First the learned potential PET-MAD-S 1.6 quenched them from the melt at about 60 K/ps, with springs to keep hot anions from pairing. r²SCAN then aged each by keeping whichever of over 100 local disturbances lowered it, and r²SCAN+rVV10 relaxed it to zero stress. Plain r²SCAN then relaxed its atoms once more. Each site is a random hollow of a cell. The film only relaxes about the defect, and isn't melted or annealed with it, so an impurity that was there during growth may be bonded otherwise. The search can move the defect by a bond or more, and to another place at each charge. Our plane-wave PAW DFT code relaxed each charge at fixed volume and spin, first in r²SCAN (500 eV) from distorted starts and from the neighbouring charges' structures, and then in HSE06 (450 eV) from the best of those, at Γ. Spin–orbit coupling and zero-point motion are left out. Charged cells have Kumagai and Oba's correction, and vertical levels that of Gake et al., both in our own code, with the film's dielectric constants from perturbation theory in r²SCAN, at Γ in one to three of its cells.", "known_error": "In our tests, mostly on vacancies, H and main-group guests in oxides and nitrides, a site's thermodynamic level in HSE06 moved by 0.05 eV in VASP at the same structures (root mean square), by 0.2 in a cell four times as large, and by 0.2 with 60% more starts, which moved a mean of six sites by 0.1. Most hardly moved, and a few by 1 eV or more. Those starts moved HSE06's vertical levels by 0.4 eV, and formation energies in both HSE06 and r²SCAN by 0.2, apart from two sites in Si₃N₄. Where we compared them, HSE06's gaps of such cells lay from about 1.5 eV under measured ones (SiO₂ and AlN) to about 1 over (Nb₂O₅), so whether a level near an edge is in a real film's gap isn't settled.", "check_against_measurements": "In HSE06, eleven vertical levels in amorphous oxides were 0.9 eV from measured absorption, photoemission and detrapping energies (root mean square), which misses our bar of 0.6, though an absorption also has the attraction that these leave out. The error in a change was 1.2 eV, against 2.1 for predicting none. HSE06's thermodynamic levels in two silicate glasses failed against redox potentials in melts: under 80% of pairs were in order, and changes were worse than predicting none. A melt compensates each charge and these cells don't, and the errors follow the defect's charge, by about 1 eV for each unit.", "definitions": "A level is the Fermi level at which two relaxed charges are equal in energy, whatever barrier lies between them. A vertical level keeps the atoms of its first charge, and has no attraction between electron and hole. Each method's edges are its own highest filled and lowest empty levels of the same cell with nothing added. They can be tail states, and they and the film's own traps can lie on the miscoordinated atoms that a fast quench leaves. U is the level at which a charge gains an electron less that at which it loses one. It is given only at sites where every carrier is on or beside the defect, so its mean needn't be the difference of the mean levels. A carrier counts as spread if under about half of it lies in a sphere of 15 atoms' volume. So small a cell can't hold a shallow, hydrogen-like state. A state with no unpaired electron is spin-restricted. Each method has its own state of each charge, which is the lowest that it found, except that one with a spread carrier has to be 0.7 eV lower to count, and one with a carrier trapped elsewhere 0.5 eV. Charges that weren't tried can be lower, as the film itself can trap further carriers. A bond is any contact within 0.45 Å of the covalent radii's sum that no third atom bridges at over 80°. Formation energies have the Fermi level at the method's own valence edge, and exchange atoms with N₂ molecules. They leave out what the glass itself gained, where undoing the defect shows a gain. An atom's spin or share is that in its Voronoi cell.", "charges_tried": ["+1", "0", "−1", "−2", "−3"], "site": "1 of 6", "place_angstrom": [1.72, 7.4, 4.16], "the_host_cells_atoms_by_number_of_bonds_in_r2scan": {"Al": {"4": 6, "5": 12, "6": 2}, "O": {"3": 49, "4": 20, "5": 1}, "Zr": {"5": 1, "6": 5, "7": 11, "8": 3}}, "structure_before_relaxing_made_from_the_r2scan_host": {"lattice_angstrom": [[10.687, 0.014, -0.02], [0.013, 10.925, -0.003], [-0.019, -0.003, 10.468]], "positions_angstrom": {"Al1": [6.76, 8.61, 7.38], "Al2": [6.93, 5.65, 7.02], "Al3": [1.57, 10.05, 5.78], "Al4": [-0.47, 3.11, 3.59], "Al5": [4.49, 10.68, 9.73], "Al6": [6.2, 10.56, 2.06], "Al7": [4.22, 9.47, 6.69], "Al8": [9.28, 9.75, 7.52], "Al9": [1.66, 5.19, 5.63], "Al10": [7.29, 9.53, 4.71], "Al11": [7.59, 9.87, 10.31], "Al12": [4.49, 6.7, 8.56], "Al13": [7.41, 6.09, 4.16], "Al14": [9.52, 4.32, 1.08], "Al15": [3.92, 2.64, 0.07], "Al16": [1.07, 5.98, 2.55], "Al17": [9.47, 0.79, 5.26], "Al18": [6.32, 3.26, 4.87], "Al19": [4.49, 6.58, 5.16], "Al20": [0.92, 8.93, 2.6], "O21": [3.4, 10.61, 5.44], "O22": [5.0, 8.1, 7.64], "O23": [8.96, 2.8, 2.08], "O24": [4.42, 8.3, 1.84], "O25": [9.03, 2.48, 4.87], "O26": [7.28, 6.44, 2.33], "O27": [1.85, 5.67, 0.85], "O28": [8.64, 0.37, 6.73], "O29": [8.76, 5.89, 5.44], "O30": [1.59, 9.46, 4.12], "O31": [7.3, 7.07, 8.02], "O32": [1.84, 4.18, 7.26], "O33": [-0.1, 4.56, 2.58], "O34": [3.35, 9.39, 9.82], "O35": [4.6, 3.74, 5.22], "O36": [5.9, 10.43, 0.28], "O37": [7.5, 9.87, 8.48], "O38": [0.56, 0.66, 5.73], "O39": [7.86, 1.96, 8.69], "O40": [0.34, 3.85, 5.24], "O41": [8.67, 10.65, 4.12], "O42": [4.57, 6.05, 3.49], "O43": [3.37, 0.95, -0.08], "O44": [6.15, 1.55, 5.48], "O45": [7.76, 4.23, 10.83], "O46": [3.23, 2.04, 6.56], "O47": [9.56, 6.17, 0.76], "O48": [4.72, 6.81, 10.28], "O49": [3.39, 5.73, 6.22], "O50": [5.83, 9.82, 3.61], "O51": [10.38, 10.58, 8.75], "O52": [10.85, 1.46, 3.15], "O53": [6.22, 6.38, 5.51], "O54": [2.86, 2.98, 1.46], "O55": [1.32, 1.43, 8.67], "O56": [3.83, 11.28, 2.9], "O57": [-0.14, 3.57, 10.28], "O58": [8.04, 7.96, 3.96], "O59": [2.02, 7.59, 2.29], "O60": [8.65, 0.41, 0.11], "O61": [5.28, 2.63, 3.27], "O62": [5.44, 5.22, 8.05], "O63": [10.5, 7.3, 3.24], "O64": [6.11, 9.84, 6.15], "O65": [4.06, 8.25, 5.14], "O66": [10.73, 9.19, 6.3], "O67": [0.7, 6.62, 6.08], "O68": [2.1, 5.26, 3.86], "O69": [5.67, 2.58, 10.62], "O70": [5.45, 2.52, 7.94], "O71": [8.13, 8.13, -0.07], "O72": [1.08, 8.46, 9.91], "O73": [8.28, 4.87, 8.16], "O74": [7.13, 3.94, 6.31], "O75": [0.46, 0.96, 0.63], "O76": [10.11, 9.51, 1.95], "O77": [4.85, 10.79, 8.02], "O78": [7.09, 1.13, 2.26], "O79": [2.7, 6.63, 8.82], "O80": [5.02, 4.55, 1.55], "O81": [10.09, 2.78, 7.62], "O82": [0.17, 5.92, 8.7], "O83": [8.25, 8.75, 6.21], "O84": [7.69, 9.65, 1.75], "O85": [3.33, 3.76, 9.31], "O86": [1.99, 10.05, 1.59], "O87": [2.6, 2.41, 3.89], "O88": [2.4, 9.23, 7.21], "O89": [7.17, 4.32, 3.7], "O90": [9.74, 8.08, 8.17], "Zr91": [3.94, 3.85, 7.23], "Zr92": [2.01, 1.23, 2.18], "Zr93": [6.78, 3.53, 9.09], "Zr94": [1.47, 4.69, 9.6], "Zr95": [6.59, 0.8, 7.35], "Zr96": [9.14, 0.49, 2.08], "Zr97": [9.2, 3.98, 6.33], "Zr98": [3.71, 4.08, 3.12], "Zr99": [3.67, 9.29, 3.45], "Zr100": [9.92, 1.6, 9.38], "Zr101": [9.8, 7.68, 5.22], "Zr102": [2.82, 7.72, 0.36], "Zr103": [8.96, 6.59, 9.25], "Zr104": [1.26, 2.2, 6.86], "Zr105": [5.43, 6.49, 1.69], "Zr106": [4.16, 1.43, 4.74], "Zr107": [1.51, 10.52, 9.91], "Zr108": [8.81, 7.86, 1.89], "Zr109": [6.8, 3.1, 1.9], "Zr110": [1.06, 7.73, 7.9], "N111": [1.72, 7.4, 4.16]}}, "gap_in_hse06_ev": 5.54, "gap_in_r2scan_ev": 4.32, "levels": [{"charges": "+1/0", "above_valence_edge_in_hse06_ev": 1.9, "below_conduction_edge_in_hse06_ev": 3.64, "above_valence_edge_in_r2scan_ev": 1.11}, {"charges": "0/−1", "above_valence_edge_in_hse06_ev": 2.03, "below_conduction_edge_in_hse06_ev": 3.51, "above_valence_edge_in_r2scan_ev": 0.98}, {"charges": "−1/−2", "above_valence_edge_in_hse06_ev": 3.45, "below_conduction_edge_in_hse06_ev": 2.09, "above_valence_edge_in_r2scan_ev": 2.38}, {"charges": "−2/−3", "above_valence_edge_in_hse06_ev": 2.69, "below_conduction_edge_in_hse06_ev": 2.85, "above_valence_edge_in_r2scan_ev": 1.93}, {"charges": "−1/−3", "above_valence_edge_in_hse06_ev": 3.07, "below_conduction_edge_in_hse06_ev": 2.47, "above_valence_edge_in_r2scan_ev": 2.15}], "vertical_levels": [{"from_charge": "0", "to_charge": "−1", "above_valence_edge_in_hse06_ev": 3.96, "below_conduction_edge_in_hse06_ev": 1.58}, {"from_charge": "−2", "to_charge": "−3", "above_valence_edge_in_hse06_ev": 4.22, "below_conduction_edge_in_hse06_ev": 1.32}, {"from_charge": "−3", "to_charge": "−2", "above_valence_edge_in_hse06_ev": 1.16, "below_conduction_edge_in_hse06_ev": 4.38}], "u_by_charge_in_hse06_ev": {"0": 0.13, "−1": 1.42, "−2": -0.76}, "states_in_hse06": [{"charge": "+1", "unpaired_electrons": 0, "carriers": "on or beside the defect", "lowest_of_the_charges_tried_at_fermi_levels": "below 1.90 eV", "formation_energy_in_hse06_ev": 1.71, "formation_energy_in_r2scan_ev": 2.56, "correction_included_in_hse06_ev": 0.16, "bonds_of_the_added_N": "O at 1.36, O at 1.43, Al at 1.87 Å", "new_bonds_between_anions": ["O42–N111 at 1.43 Å", "O68–N111 at 1.36 Å"], "other_minima": [{"uncorrected_energy_over_this_in_hse06_ev": 0.3, "unpaired_electrons": 0}, {"uncorrected_energy_over_this_in_hse06_ev": 0.38, "unpaired_electrons": 2}], "unpaired_electrons_tried_in_either_method": [0, 2], "starts": {"HSE06": 3, "r²SCAN": 25}, "largest_force_ev_per_angstrom": 0.015, "relaxed_positions_of_atoms_that_moved_over_0.15_angstrom": {"Al3": [1.44, 9.97, 5.84], "Al4": [-0.19, 3.18, 3.68], "Al6": [6.11, 10.72, 2.17], "Al9": [1.69, 5.29, 5.9], "Al12": [4.27, 6.55, 8.28], "Al14": [9.44, 4.28, 0.94], "Al16": [0.62, 6.05, 2.07], "Al19": [4.49, 6.69, 5.42], "Al20": [0.88, 8.94, 2.76], "O21": [3.25, 10.57, 5.23], "O22": [4.94, 8.02, 7.52], "O23": [8.77, 2.66, 1.41], "O24": [4.4, 7.96, 1.86], "O25": [9.19, 2.51, 4.79], "O27": [1.71, 5.64, 0.59], "O30": [0.98, 8.93, 4.49], "O33": [-0.36, 4.46, 2.49], "O34": [3.37, 9.42, 10.04], "O40": [0.47, 3.94, 5.23], "O42": [3.73, 6.07, 3.91], "O45": [7.69, 4.65, 10.71], "O47": [9.73, 6.27, 0.82], "O48": [4.63, 6.72, 10.01], "O49": [3.54, 5.83, 6.62], "O50": [5.92, 9.62, 3.61], "O51": [10.41, 10.73, 8.61], "O52": [10.88, 1.63, 2.9], "O54": [3.02, 2.94, 1.42], "O55": [1.36, 1.6, 8.58], "O56": [4.36, 11.24, 2.75], "O59": [1.69, 7.62, 1.99], "O60": [8.74, 0.23, 0.08], "O62": [5.52, 5.1, 8.0], "O63": [10.32, 7.13, 3.22], "O66": [10.65, 9.14, 6.62], "O67": [0.68, 6.65, 6.22], "O68": [1.92, 5.12, 3.06], "O69": [5.68, 2.81, 10.65], "O71": [7.59, 7.87, 0.16], "O72": [1.11, 8.64, 9.89], "O75": [0.73, 0.78, 0.49], "O79": [2.5, 6.67, 8.77], "O80": [5.19, 4.89, 1.82], "O82": [-0.01, 5.94, 8.68], "O86": [2.18, 10.15, 2.49], "O88": [2.34, 9.48, 7.35], "O90": [9.54, 8.2, 8.62], "Zr91": [4.02, 3.71, 7.23], "Zr94": [1.4, 4.66, 9.41], "Zr99": [3.9, 9.28, 3.41], "Zr101": [9.92, 7.77, 5.18], "Zr102": [2.76, 7.6, 0.26], "Zr103": [8.78, 6.53, 9.34], "Zr105": [5.77, 6.67, 1.17], "Zr107": [1.66, 10.62, 9.49], "Zr108": [8.76, 7.93, 2.01], "Zr110": [0.81, 7.78, 8.08], "N111": [2.55, 5.35, 4.24]}}, {"charge": "0", "unpaired_electrons": 1, "carriers": "on or beside the defect", "lowest_of_the_charges_tried_at_fermi_levels": "above 1.90 eV and below 2.03 eV", "formation_energy_in_hse06_ev": 3.61, "formation_energy_in_r2scan_ev": 3.66, "bonds_of_the_added_N": "O at 1.31, Al at 1.85, Zr at 2.15 Å", "new_bonds_between_anions": ["O68–N111 at 1.31 Å"], "atoms_with_most_spin": [{"atom": "N111", "spin": 0.57}, {"atom": "O68", "spin": 0.32, "from_the_added_atom_angstrom": 1.3, "bonds": "N at 1.31, Al at 1.97, Zr at 2.19 Å"}], "unpaired_electrons_tried_in_either_method": [1, 3], "starts": {"HSE06": 1, "r²SCAN": 33}, "largest_force_ev_per_angstrom": 0.056, "relaxed_positions_of_atoms_that_moved_over_0.15_angstrom": {"Al2": [7.09, 5.66, 7.05], "Al9": [1.41, 5.14, 5.78], "Al12": [4.38, 6.61, 8.35], "Al13": [6.88, 6.18, 3.94], "Al16": [0.61, 6.05, 2.08], "Al20": [0.97, 9.16, 2.48], "O24": [3.98, 8.06, 1.94], "O26": [7.16, 6.55, 2.1], "O27": [1.78, 5.63, 0.62], "O29": [8.78, 5.88, 5.94], "O30": [1.69, 9.34, 4.05], "O33": [-0.03, 4.4, 2.48], "O42": [5.0, 6.12, 3.59], "O47": [9.71, 6.12, 0.86], "O48": [4.61, 6.81, 10.15], "O49": [3.76, 5.86, 6.72], "O58": [7.84, 7.86, 3.99], "O59": [1.33, 7.65, 1.79], "O62": [5.6, 5.12, 8.19], "O63": [10.19, 7.02, 3.35], "O68": [2.23, 5.6, 3.12], "O71": [8.31, 8.16, -0.03], "O72": [1.02, 8.6, 9.77], "O76": [10.04, 9.56, 2.16], "O79": [2.57, 6.69, 8.77], "O86": [1.97, 10.23, 1.53], "Zr94": [1.41, 4.65, 9.45], "Zr101": [9.65, 7.54, 5.27], "Zr102": [2.65, 7.67, 0.2], "Zr105": [5.3, 6.53, 1.5], "N111": [2.57, 5.38, 4.36]}}, {"charge": "−1", "unpaired_electrons": 0, "carriers": "on or beside the defect", "lowest_of_the_charges_tried_at_fermi_levels": "above 2.03 eV and below 3.07 eV", "formation_energy_in_hse06_ev": 5.64, "formation_energy_in_r2scan_ev": 4.64, "correction_included_in_hse06_ev": 0.0, "bonds_of_the_added_N": "O at 1.48, Al at 1.93, Al at 1.96, Zr at 2.20 Å", "new_bonds_between_anions": ["O42–N111 at 1.48 Å"], "unpaired_electrons_tried_in_either_method": [0, 2], "starts": {"HSE06": 1, "r²SCAN": 35}, "largest_force_ev_per_angstrom": 0.025, "relaxed_positions_of_atoms_that_moved_over_0.15_angstrom": {"Al3": [1.43, 9.98, 5.89], "Al6": [6.16, 10.71, 2.16], "Al8": [9.16, 9.75, 7.67], "Al9": [1.69, 5.27, 5.78], "Al12": [4.22, 6.6, 8.22], "Al14": [9.75, 4.2, 1.1], "Al19": [4.43, 6.64, 5.28], "Al20": [0.91, 8.88, 2.81], "O21": [3.24, 10.55, 5.28], "O22": [4.91, 8.07, 7.51], "O23": [8.34, 3.39, 0.12], "O24": [4.56, 8.08, 1.73], "O26": [7.27, 6.54, 2.45], "O30": [0.89, 8.99, 4.54], "O33": [-1.63, 2.91, 2.32], "O34": [3.3, 9.52, 10.06], "O42": [3.66, 6.02, 3.78], "O45": [6.92, 5.45, 10.17], "O47": [9.42, 6.01, 0.81], "O48": [4.53, 6.86, 9.96], "O49": [3.45, 5.89, 6.53], "O50": [5.96, 9.65, 3.61], "O51": [10.29, 10.77, 8.71], "O52": [10.97, 1.49, 3.05], "O53": [6.17, 6.36, 5.37], "O54": [3.01, 3.04, 1.45], "O55": [1.38, 1.52, 8.55], "O56": [4.37, 11.23, 2.72], "O57": [0.16, 3.47, 10.33], "O58": [8.22, 8.04, 3.98], "O63": [10.5, 7.17, 3.13], "O66": [10.63, 9.14, 6.68], "O67": [0.64, 6.62, 6.24], "O68": [0.2, 4.47, 2.55], "O69": [5.69, 2.83, 10.72], "O71": [7.7, 8.0, 0.13], "O72": [1.09, 8.61, 9.96], "O75": [0.68, 0.78, 0.58], "O79": [2.47, 6.66, 8.8], "O80": [5.2, 4.88, 1.84], "O82": [-0.02, 5.91, 8.81], "O86": [2.16, 10.17, 2.52], "O87": [2.71, 2.28, 3.8], "O88": [2.34, 9.4, 7.35], "O90": [9.51, 8.17, 8.61], "Zr99": [3.9, 9.19, 3.28], "Zr100": [9.78, 1.76, 9.41], "Zr101": [9.93, 7.79, 5.2], "Zr103": [8.66, 6.48, 9.36], "Zr105": [5.89, 6.54, 0.98], "Zr107": [1.54, 10.66, 9.57], "Zr109": [6.97, 3.16, 1.93], "Zr110": [0.77, 7.74, 8.13], "N111": [2.33, 5.4, 3.97]}}, {"charge": "−2", "unpaired_electrons": 1, "carriers": "on or beside the defect", "formation_energy_in_hse06_ev": 9.09, "formation_energy_in_r2scan_ev": 7.02, "correction_included_in_hse06_ev": 0.09, "bonds_of_the_added_N": "Al at 1.90, Al at 1.92, Zr at 2.20 Å", "atoms_with_most_spin": [{"atom": "N111", "spin": 0.83}], "unpaired_electrons_tried_in_either_method": [1], "starts": {"HSE06": 1, "r²SCAN": 29}, "largest_force_ev_per_angstrom": 0.028, "relaxed_positions_of_atoms_that_moved_over_0.15_angstrom": {"Al3": [1.4, 9.93, 5.86], "Al5": [4.49, 10.89, 9.95], "Al6": [6.15, 10.6, 2.21], "Al7": [4.06, 9.17, 6.39], "Al8": [9.14, 9.78, 7.67], "Al9": [1.68, 5.29, 5.81], "Al12": [4.23, 6.62, 8.24], "Al14": [9.71, 4.19, 1.1], "Al15": [4.01, 2.96, 0.27], "Al19": [4.51, 6.25, 5.03], "Al20": [0.89, 8.86, 2.78], "O21": [3.25, 10.41, 5.22], "O23": [8.32, 3.39, 0.13], "O24": [4.54, 8.16, 1.62], "O26": [7.18, 6.58, 2.39], "O27": [1.76, 5.83, 0.79], "O28": [8.49, 0.32, 6.73], "O29": [8.88, 5.85, 5.27], "O30": [0.85, 8.96, 4.51], "O33": [-1.64, 2.81, 2.29], "O34": [3.25, 9.65, 10.05], "O35": [4.67, 4.21, 5.2], "O36": [5.9, 10.46, 0.42], "O42": [4.56, 5.97, 3.26], "O43": [3.42, 1.2, 0.19], "O44": [6.03, 1.66, 5.49], "O45": [6.82, 5.46, 10.31], "O46": [3.3, 2.12, 6.3], "O47": [9.38, 5.99, 0.81], "O48": [4.51, 6.83, 10.01], "O49": [3.43, 5.91, 6.48], "O50": [5.93, 9.55, 3.65], "O51": [10.22, 10.85, 8.74], "O54": [2.71, 3.16, 1.5], "O55": [1.74, 1.24, 8.34], "O56": [4.39, 11.13, 2.74], "O57": [0.11, 3.49, 10.3], "O58": [8.21, 7.99, 3.98], "O59": [2.14, 7.69, 2.32], "O63": [10.5, 7.19, 3.07], "O65": [3.99, 8.0, 4.96], "O66": [10.6, 9.19, 6.66], "O67": [0.59, 6.61, 6.23], "O68": [0.11, 4.46, 2.56], "O70": [5.49, 2.67, 7.93], "O71": [7.94, 8.11, 0.06], "O72": [1.07, 8.62, 9.91], "O74": [7.2, 4.0, 6.14], "O75": [0.61, 0.87, 0.58], "O77": [4.94, 11.03, 8.3], "O78": [7.15, 1.12, 2.43], "O79": [2.48, 6.66, 8.8], "O80": [4.82, 4.42, 1.34], "O82": [-0.01, 5.91, 8.81], "O86": [2.13, 10.15, 2.48], "O87": [2.76, 2.21, 3.79], "O90": [9.53, 8.15, 8.51], "Zr93": [6.75, 3.7, 9.19], "Zr99": [3.85, 9.07, 3.23], "Zr100": [9.61, 1.83, 9.46], "Zr103": [8.65, 6.52, 9.37], "Zr105": [5.56, 6.29, 1.23], "Zr106": [4.25, 1.18, 4.61], "Zr107": [1.45, 10.69, 9.63], "Zr109": [6.97, 2.99, 1.9], "Zr110": [0.78, 7.73, 8.07], "N111": [2.17, 5.32, 3.98]}}, {"charge": "−3", "unpaired_electrons": 0, "lowest_of_the_charges_tried_at_fermi_levels": "above 3.07 eV", "formation_energy_in_hse06_ev": 11.78, "formation_energy_in_r2scan_ev": 8.95, "correction_included_in_hse06_ev": 0.49, "bonds_of_the_added_N": "Al at 1.84, Al at 1.91, Zr at 2.09, Al at 2.27 Å", "other_minima": [{"uncorrected_energy_over_this_in_hse06_ev": 0.28, "unpaired_electrons": 0}], "unpaired_electrons_tried_in_either_method": [0], "starts": {"HSE06": 2, "r²SCAN": 14}, "largest_force_ev_per_angstrom": 0.044, "relaxed_positions_of_atoms_that_moved_over_0.15_angstrom": {"Al3": [1.41, 9.94, 5.86], "Al5": [4.49, 10.91, 9.97], "Al6": [6.18, 10.6, 2.21], "Al7": [4.06, 9.15, 6.37], "Al8": [9.14, 9.77, 7.67], "Al12": [4.24, 6.62, 8.22], "Al14": [9.74, 4.21, 1.11], "Al15": [4.02, 3.0, 0.28], "Al16": [1.23, 5.99, 2.65], "Al18": [6.23, 3.37, 4.78], "Al19": [4.33, 6.22, 4.93], "Al20": [0.91, 8.88, 2.78], "O21": [3.26, 10.42, 5.22], "O23": [8.35, 3.38, 0.11], "O24": [4.57, 8.18, 1.6], "O27": [1.81, 5.85, 0.84], "O28": [8.49, 0.31, 6.73], "O29": [8.83, 5.87, 5.28], "O30": [0.84, 8.99, 4.51], "O33": [-1.62, 2.84, 2.29], "O34": [3.24, 9.68, 10.07], "O35": [4.64, 4.16, 5.18], "O36": [5.91, 10.47, 0.43], "O42": [4.82, 5.95, 3.2], "O43": [3.44, 1.23, 0.21], "O44": [6.03, 1.66, 5.48], "O45": [6.86, 5.45, 10.32], "O46": [3.29, 2.1, 6.31], "O47": [9.41, 5.99, 0.8], "O48": [4.53, 6.84, 10.0], "O49": [3.48, 5.92, 6.56], "O50": [5.96, 9.54, 3.64], "O51": [10.21, 10.84, 8.74], "O54": [2.69, 3.19, 1.5], "O55": [1.72, 1.23, 8.37], "O56": [4.43, 11.14, 2.74], "O57": [0.13, 3.5, 10.31], "O58": [8.23, 8.01, 3.96], "O59": [2.19, 7.75, 2.31], "O63": [10.55, 7.19, 3.09], "O65": [3.96, 8.01, 4.93], "O66": [10.61, 9.18, 6.66], "O67": [0.59, 6.58, 6.22], "O68": [0.15, 4.48, 2.58], "O71": [7.96, 8.11, 0.06], "O72": [1.08, 8.61, 9.9], "O74": [7.18, 4.0, 6.14], "O75": [0.58, 0.87, 0.58], "O77": [4.96, 11.04, 8.32], "O78": [7.18, 1.13, 2.43], "O79": [2.48, 6.67, 8.82], "O80": [4.77, 4.46, 1.28], "O82": [0.0, 5.9, 8.82], "O86": [2.14, 10.19, 2.5], "O87": [2.75, 2.22, 3.78], "O90": [9.54, 8.13, 8.49], "Zr93": [6.76, 3.71, 9.18], "Zr99": [3.86, 9.09, 3.22], "Zr100": [9.61, 1.86, 9.47], "Zr103": [8.66, 6.51, 9.36], "Zr105": [5.59, 6.3, 1.24], "Zr106": [4.24, 1.21, 4.6], "Zr107": [1.41, 10.68, 9.64], "Zr109": [6.98, 3.0, 1.9], "Zr110": [0.79, 7.71, 8.06], "N111": [2.39, 5.43, 4.06]}}]}